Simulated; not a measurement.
{"formula": "YPO4", "space_group": "I4_1/amd", "property": "relaxed structure and formation energy", "method": {"name": "r²SCAN", "program": "dft", "known_error": "On oxides and halides in our tests, it missed measured formation enthalpies by 0.07 eV per atom and volumes by 1% on average. Its competing phases and elements may have used any of our builds. Put on one zero, their energies agreed within 0.13 meV per atom in nine of ten, but about one magnetic run in fifty ended in another state."}, "notes": ["A learned potential took the relaxation's first steps, and DFT finished it. No distortion of lower symmetry was looked for, except any that an order of spins or orbitals brings, so the crystal may be unstable against one.", "The hull is built from a list of measured and predicted phases of these elements, in the same method. Most of those were relaxed by a learned potential and then loosely by DFT, which in a few left the potential's cell as it was.", "In our tests the cohesive energies of 22 transition metals missed by 0.4 eV per atom on average, and a compound carries its elements' errors in proportion.", "The formation energy is relative to hcp Y (ferromagnetic in r²SCAN, unlike the real metal; the moments lower that metal by about 40 meV per Y atom), black P (measured enthalpies usually start from red P or else from white P, which lies higher) and O₂ molecules.", "The gap in r²SCAN is typically 20 to 30% too narrow, by our tests."], "values": {"formation_energy_eV_per_atom": -3.301, "energy_above_hull_meV_per_atom": 0, "cohesive_energy_eV_per_atom": 6.45, "band_gap_eV": 6.59, "gap_is_direct": false, "least_direct_gap_eV": 6.79, "density_g_per_cm3": 4.25, "volume_Å3_per_atom": 11.97, "magnetic_order": "none", "dimensions_of_bonding": 3, "is_polar": false, "nearest_neighbours_Å": {"P–O": 1.54, "Y–O": 2.31}, "neighbours": {"Y": "8 O (4 at 2.31 and 4 at 2.38 Å) [distorted YO₈ triangular dodecahedron]", "P": "4 O at 1.54 Å", "O": "1 P at 1.54 Å and 2 Y at 2.31 and 2.38 Å"}, "shortest_distances_of_other_pairs_Å": {"Y–Y": 3.77}, "lowest_mixture_of_other_formulas": [{"formula": "Y2P4O13", "space_group": "C222_1", "share_of_atoms": 0.792, "formation_energy_eV_per_atom": -2.906, "structure_is_from": "the Materials Project"}, {"formula": "Y2O3", "space_group": "Ia-3", "share_of_atoms": 0.208, "formation_energy_eV_per_atom": -3.871, "structure_is_from": "the Materials Project"}], "energy_above_that_mixture_meV_per_atom": -193}, "measured": ["Measured at an unlisted temperature: a = 6.882 Å and c = 6.018 Å (Milligan et al., Inorganica Chimica Acta 60, 39, 1982; COD 1530427). The relaxed volume is 0.8% larger. In the measured cell, the relaxed fractional coordinates put every atom within 0.01 Å of its measured place.", "The measured optical gap is 8.55 eV, at the exciton peak, at 7 K, by luminescence excitation spectroscopy, on a powder, taken here to be of the form with space group I4_1/amd (Spassky et al., Materials, 2022).", "The measured bulk modulus is 149 GPa, at room temperature, by x-ray diffraction under compression, on a powder (Lacomba-Perales et al., arXiv:0911.5669, 2009).", "The measured melting point is 2268 K (quoted by Chong et al., RSC Advances, 2024).", "The measured heat capacity is 16.54 J/(K·mol of atoms) (quoted by Rustad, arXiv:1107.4261, 2011).", "The measured standard entropy is 15.64 J/(K·mol of atoms), at 298.15 K (quoted by Rustad, arXiv:1107.4261, 2011).", "The measured highest Raman-active phonon that isn't an LO mode is 1058 cm⁻¹, by Raman scattering (quoted by Errandonea et al., arXiv:1201.5249, 2012).", "The measured lowest 4f–5d absorption of dilute Ce³⁺ in this crystal is 3.85 eV (assessed by Dorenbos, Journal of Materials Chemistry C, 2023).", "The measured Stokes shift of dilute Ce³⁺ in this crystal is 0.13 eV (assessed by Dorenbos, Journal of Materials Chemistry C, 2023).", "The measured higher 5d–4f emission band of dilute Ce³⁺ in this crystal is 3.72 eV, from the absorption and Stokes shift (assessed by Dorenbos, Journal of Materials Chemistry C, 2023).", "The measured first step of the 4f–5d absorption, at the band's low-energy edge, of dilute Eu²⁺ in this crystal is 2.94 eV, from compiled spectroscopic data (assessed by Dorenbos, Journal of Materials Chemistry C, 2023).", "The measured 5d–4f emission of dilute Eu²⁺ in this crystal is 2.9 eV, as the absorption less the Stokes shift, from compiled spectroscopic data (assessed by Dorenbos, Journal of Materials Chemistry C, 2023).", "Measured: band gap 8.1 eV.", "Measured: density 4.307 g/cm³ (xenotime, 298 K).", "Measured: density 4.31 g/cm³.", "Measured: density 4.277 g/cm³ (xenotime, X-ray density).", "Measured: optical gap 8.55 eV (powder, 7 K, exciton peak in VUV luminescence excitation spectrum).", "Measured: volume 11.94 Å³/atom (diffraction).", "Measured: volume 11.87 Å³/atom (diffraction)."], "structure": {"origin_choice": 2, "cell": {"a": 6.904, "c": 6.026}, "sites": [["Y", "4a", 0, 0.75, 0.125], ["P", "4b", 0, 0.25, 0.375], ["O", "16h", 0, 0.0754, 0.2157]], "relaxed_in": "r²SCAN", "before_relaxation": {"source": "a measured one from the Crystallography Open Database", "space_group": "I4_1/amd", "origin_choice": 2, "cell": {"a": 6.882, "c": 6.018}, "sites": [["Y", "4a", 0, 0.75, 0.125], ["P", "4b", 0, 0.25, 0.375], ["O", "16h", 0, 0.0749, 0.2147]]}}, "notes_on_the_results": {"notes": ["Through its 8 O, Y shares edges with 4 Y and 2 P, and corners with 4 P. Through its 4 O, P shares edges with 2 Y, and corners with 4 Y.", "Learned potentials relaxed some other structures of this formula and put them higher, and DFT didn't calculate them, so one may still be lower. The nearest are in space groups P2_1/c, P6_422 and P6_222, and are estimated to lie about 40, 50 and 50 meV per atom higher.", "The relaxed crystal is itself among the listed phases, one from the Materials Project, and the Materials Project or the COD lists a sample in its space group.", "No moments survive from a start with parallel spins.", "The band gap is indirect, from Γ to a point near k = (0.36, 0.36, 0). The least direct gap lies at a point near k = (0.19, 0.19, 0). Here k is in the reciprocal axes of the conventional cell."]}, "run_times": {"relaxation_and_ground_state": ["r²SCAN single point, 2 runs (12 atoms): 6 s (4×4×4 k-mesh, spin-polarised) and 6 s (256 k-points) on 4 vCPUs (AMD EPYC).", "r²SCAN relaxation (12 atoms, 4×4×4 k-mesh, 5 steps): 7 s on 4 vCPUs (AMD EPYC).", "r²SCAN single point with band energies, 3 runs (12 atoms, 4×4×4 k-mesh): from 4 s (bands at 10 k-points) to 8 s (bands at 61 k-points) on 4 vCPUs (AMD EPYC), summing to 17 s.", "Together these used 2.4 vCPU-minutes."]}}